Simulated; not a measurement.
{"formula": "K2FeF4", "space_group": "I4/mmm", "property": "electric field gradients and quadrupole couplings", "method": {"name": "r²SCAN+U (U = 2.5 eV on Fe)", "program": "dft", "known_error": "In our tests on 74 crystals, none a known magnet or with a U, 83 quadrupole couplings lay typically 10% from the measured ones, but small ones can be far off, and in four salts with nearly degenerate d orbitals Fe's Mössbauer splittings were mostly 1.6 to 3 times too large."}, "notes": ["The gradients are for atoms at rest. Vzz is the tensor's principal value of largest size. A coupling is the size of eQVzz/h, for the isotope's tabulated quadrupole moment Q (Stone, IAEA, INDC(NDS)-0833, 2021). A site's number counts its element's sites in the structure's order.", "The gradients are those of the magnetic state, whose order, uneven filling of the orbitals or slight distortion can give a site a gradient or an asymmetry that the structure's symmetry forbids. Where it makes a site's atoms differ, the largest is given. An NQR line leaves out the hyperfine field of that order, which would split it.", "The remaining notes are on the crystal's structure and ground state.", "In our tests on five chlorides and bromides, the gap in r²SCAN with a U was up to 1.5 eV too narrow. We have tested no fluoride, whose gap may be several eV too narrow.", "r²SCAN+U can choose the wrong magnetic order, or give one to a crystal that really has none."], "caution": "The crystal's structure or ground state is in some doubt; see the notes after the results.", "values": {"sites": {"K": {"Vzz_1e21_V_per_m2": -1.25, "asymmetry": 0.0, "Vzz_axis": "along c (towards a neighbouring F)", "isotope": "39K", "quadrupole_coupling_size_MHz": 1.83, "highest_NQR_line_MHz": 0.913}, "Fe": {"Vzz_1e21_V_per_m2": 17.6, "asymmetry": 0.0}, "F1": {"Vzz_1e21_V_per_m2": 6.82, "asymmetry": 0.19}, "F2": {"Vzz_1e21_V_per_m2": 3.75, "asymmetry": 0.0}}}, "structure": {"cell": {"a": 4.175, "c": 12.849}, "sites": [["K", "4e", 0, 0, 0.3584], ["Fe", "2a", 0, 0, 0], ["F", "4c", 0, 0.5, 0], ["F", "4e", 0, 0, 0.1565]], "relaxed_in": "r²SCAN+U (U = 2.5 eV on Fe)", "starting_structure": "a calculated one from the Materials Cloud three-dimensional crystals database, as copied in the data set Massive Atomic Diversity"}, "ground_state": {"method": "r²SCAN+U", "program": "dft", "energy_above_hull_meV_per_atom": 0, "magnetic_order": "antiferromagnetic"}, "notes_on_the_results": {"notes": ["The remaining notes are on the crystal's structure and ground state.", "The electrons with a U may settle in several states, and this is the lowest that a search found in this cell."]}, "run_times": {"this_property": ["r²SCAN+U single point with electric field gradients (14 atoms, 200 k-points, spin-polarised): 14 s on 16 vCPUs (AMD EPYC)."]}}